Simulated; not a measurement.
{"formula": "Sr3CaPd2", "space_group": "C2/m", "property": "Bader charges", "method": {"name": "r²SCAN+rVV10, with Bader's analysis of the density", "program": "our DFT code", "known_error": "In our tests on over 100 crystals, our DFT code's and VASP's mean charges of an element differed by 0.01 e in the median, and by about 0.3 e at most, in perchlorates, where our DFT code's match a calculation with all the electrons."}, "notes": ["Sites are numbered by element in the order of the structure's list, and are given only where an element's atoms differ by 0.05 e or more.", "A Bader charge is not an oxidation state: in a salt it's usually smaller, and in an alloy it also counts how the atoms share the space.", "Our own script averages the atoms' charges, and gives any maximum of the density on a bond between two like atoms of a non-metal or metalloid to those atoms.", "Electrons between the atoms, as in an electride, count as an atom's unless the density has a maximum there."], "values": {"mean_charges_e": {"Sr": 0.88, "Ca": 0.94, "Pd": -1.78}, "charges_of_unlike_sites_e": {"Sr1": 0.65, "Sr2": 0.94, "Sr3": 1.04, "Pd1": -1.72, "Pd2": -1.85}, "mean_basin_volumes_Å3": {"Sr": 34.0, "Ca": 27.4, "Pd": 40.2}}, "structure": {"cell": {"a": 18.089, "b": 4.411, "c": 12.357, "beta": 121.73}, "sites": [["Sr", "4i", 0.0921, 0, 0.436], ["Sr", "4i", 0.0941, 0, 0.9545], ["Sr", "4i", 0.3391, 0, 0.2495], ["Ca", "4i", 0.3255, 0, 0.7368], ["Pd", "4i", 0.2675, 0, 0.9424], ["Pd", "4i", 0.2685, 0, 0.4453]], "relaxed_in": "r²SCAN+rVV10", "starting_structure": "a calculated one from the Alexandria database"}, "ground_state": {"method": "r²SCAN+rVV10", "program": "our DFT code", "energy_above_hull_meV_per_atom": 27, "magnetic_order": "none"}, "run_times": {"this_property": ["Our DFT code, r²SCAN+rVV10 single point with Bader charges (12 atoms, 240 k-points): 21 s on 16 vCPUs (AMD EPYC)."]}}